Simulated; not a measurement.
{"formula": "Ni6Zn5Ga", "space_group": "P2/m", "property": "electric field gradients and quadrupole couplings", "method": {"name": "r²SCAN", "program": "our DFT code", "known_error": "In our tests on 74 crystals, 83 quadrupole couplings of various elements lay typically 10% from the measured ones, and within 25% four times in five, though small ones can be far off."}, "notes": ["The gradients are for atoms at rest. Vzz is the tensor's principal value of largest size. A coupling is the size of eQVzz/h, for the isotope's tabulated quadrupole moment Q (Stone, IAEA, INDC(NDS)-0833, 2021). A site's number counts its element's sites in the structure's order."], "caution": "Some of these results are doubtful; see the notes after them.", "values": {"sites": {"Ni1": {"Vzz_1e21_V_per_m2": 2.07, "asymmetry": 0.13, "isotope": "61Ni", "quadrupole_coupling_size_MHz": 8.09, "highest_NQR_line_MHz": 4.06}, "Ni2": {"Vzz_1e21_V_per_m2": 1.93, "asymmetry": 0.33, "isotope": "61Ni", "quadrupole_coupling_size_MHz": 7.57, "highest_NQR_line_MHz": 3.85}, "Zn1": {"Vzz_1e21_V_per_m2": -1.9, "asymmetry": 0.36, "isotope": "67Zn", "quadrupole_coupling_size_MHz": 5.6, "highest_NQR_line_MHz": 1.64}, "Zn2": {"Vzz_1e21_V_per_m2": -1.45, "asymmetry": 0.08, "isotope": "67Zn", "quadrupole_coupling_size_MHz": 4.29, "highest_NQR_line_MHz": 1.28}, "Zn3": {"Vzz_1e21_V_per_m2": -1.39, "asymmetry": 0.15, "isotope": "67Zn", "quadrupole_coupling_size_MHz": 4.11, "highest_NQR_line_MHz": 1.23}, "Ga": {"Vzz_1e21_V_per_m2": -2.28, "asymmetry": 0.12, "Vzz_axis": "at 48° to its shortest bond (to Ni)", "isotope": "69Ga", "quadrupole_coupling_size_MHz": 9.45, "highest_NQR_line_MHz": 4.73}}}, "structure": {"cell": {"a": 4.201, "b": 5.357, "c": 6.262, "beta": 98.4}, "sites": [["Ni", "2i", 0, 0.2527, 0], ["Ni", "4o", 0.3379, 0.2505, 0.6695], ["Zn", "1d", 0.5, 0, 0], ["Zn", "2m", 0.1636, 0, 0.3342], ["Zn", "2n", 0.1647, 0.5, 0.3381], ["Ga", "1e", 0.5, 0.5, 0]], "relaxed_in": "r²SCAN", "starting_structure": "a calculated one from the Alexandria database"}, "ground_state": {"method": "r²SCAN", "program": "our DFT code", "energy_above_hull_meV_per_atom": 0, "magnetic_order": "none"}, "notes_on_the_results": {"notes": ["By Löwdin's projections, Ga's p orbital along the axis of Vzz holds 1.04 electrons, and the two across it 1.02 each on average. These counts move charge from anions to cations, so they compare only between sites with like neighbours, and to about 0.03 electron. In our tests an imbalance of under 0.2 electron followed the gradient poorly.", "The gradient at Ni1 and Ni2 is less sure than the known error says. In our repeats of gradients over 0.3 × 10²¹ V/m² that passed our other checks, our DFT code's and VASP's sizes differed by over a quarter at 17 of 48 sites of Ni and 12 of 44 of Ir, against 4% of all others.", "At Ni1, Ni2, Zn1, Zn2 and Zn3, a coarser mesh of k-points may change the gradient by up to a quarter, or by 0.04 × 10²¹ V/m² where it is small."]}, "run_times": {"this_property": ["Our DFT code, r²SCAN single point with electric field gradients, 2 runs (12 atoms): 23 s (648 k-points) and 40 s (1,350 k-points) on 16 vCPUs (AMD EPYC).", "Our DFT code, r²SCAN single point (12 atoms, 648 k-points): 29 s on 16 vCPUs (AMD EPYC).", "Together these used 25 vCPU-minutes."]}}